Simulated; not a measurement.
{"material": "YSi on AlP(001)", "family": "semiconductors under one contact", "design": {"semiconductor": "AlP", "face": "(001)", "contact": "YSi"}, "name": "YSi on AlP(001)", "semiconductor": "AlP", "semiconductor_face": "(001)", "contact": "YSi", "contact_structure": "CrB type", "contact_space_group": "Cmcm", "spin": "none, so any magnetic order is left out", "terminating_element": null, "segregated_element": null, "method": "Periodic cells of alternating semiconductor and contact, each with two interfaces and its own orientation of the contact, which takes the strain. The learned potential PET-MAD chose each cell's endings and arrangement. Our DFT code then relaxed all but the semiconductor's middle in r²SCAN (PAW, 480 eV). A barrier joins r²SCAN's Fermi level to the bulk's HSE06 band edges through the electrostatic potential in that middle, with spin–orbit coupling in the valence edge. It and the interface energy are means of the cell's two interfaces. The interface energy is against the bulk semiconductor and the strained contact, whose strain energy is the learned potential's, at the chemical potentials given, which are in the middle of any range that is left free, and against the pure element for any added atoms. That with no reservoir has each cell at the potentials that favour it least, of those that the two crystals allow. A relaxation has settled once its forces are under 0.12 eV/Å and the next step promises under 0.03 eV, or once they are under 0.35 eV/Å and two steps have gained under 0.03 eV.", "check_against_measurements": {"summary": "The calculated electron barriers were compared with 84 published values, for cleanly laid metals and a few silicides on 16 semiconductors, and their difference between two semiconductors under one contact was 0.42 eV off (root mean square), or 0.38 eV without two partly finished cases. Diamond, SiC, GaN and ZnO were then set aside, as their barriers had been 0.6 to 1.2 eV off in separate checks of changing the contact, and on the other eleven it was 0.30 eV off, against 0.58 eV for predicting none, with barriers that were 0.16 eV too low on average, and nearly 0.4 eV on ZnS, ZnTe and CdTe. The difference between two contacts on one III–V crystal was worse than predicting none, and so was that between two nitrides or other such compounds on Si or Ge. On Ge, counting a later comparison, six of the seven contacts that were calculated under 0.35 eV measure 0.49 to 0.60. The ordered alloys, InAs, GaSb, AlSb, AlP, BP, BAs, BeTe, CdSe, the polar faces of CdS, compound contacts on any of these but Si and Ge, hole barriers, interface energies and the effect of changing the face are unchecked.", "properties": {"electron barrier": {"bar": "missed, with an error in a change of 0.42 eV, against a bar of 0.40 and 1.50 for predicting no change, once two partly finished cases are counted", "least_change_taken_as_resolved": "0.45 eV"}}, "failed": {"a barrier's change between two contacts on one III–V crystal": "an error in a change of 0.22 eV, against a bar of 0.40 and 0.17 for predicting no change", "a barrier's change between two nitrides or other such compounds on Si or Ge": "an error in a change of 0.36 eV, against a bar of 0.40 and 0.26 for predicting no change"}}, "notes": ["every interface is clean and at 0 K; the search lets the outer 3 to 4 Å of each crystal mix, which for a reactive metal can take up most or all of the contact, as that may be only 11 Å thick", "the search is short and can miss the lowest arrangement, and the barriers have no image lowering or band bending", "the k-mesh is shifted to leave out the zone's centre, so states at a band's very edge aren't sampled; a negative barrier means that the Fermi level lies in the band, and its size is rough", "VASP supplied the band edges' small steps from the k-mesh to the true extrema, and the spin–orbit shift"], "caution": "Some of these results are doubtful; see the notes after them.", "electron_barrier_eV": 0.29, "hole_barrier_eV": 1.97, "hse06_band_gap_eV": 2.26, "interface_energy_J_per_m2": 0.05, "interface_energy_with_no_reservoir_J_per_m2": 1.21, "values_are": "means over the cells", "cells_without_a_result": 0, "barrier_standard_error_eV": 0.08, "barrier_standard_error_is": "from the 0.14 eV by which such a contact's cells usually scatter", "chemical_potentials_against_the_elements_eV": {"Al": -0.75, "P": -0.75, "Y": -0.92, "Si": -0.92}, "cells": [{"contact_face": "(110)", "contact_strains_percent": [1.8, 0.8], "area_angstrom2": 89.8, "formula": "Al48P54Si24Y32", "electron_barrier_eV": 0.27, "hole_barrier_eV": 1.99, "interface_energy_J_per_m2": -0.02, "rough_electron_barriers_at_the_semiconductors_upper_and_lower_faces_from_the_field_in_its_middle_eV": [0.17, 0.36], "k_mesh": [4, 2, 1], "largest_force_eV_per_angstrom": 0.042, "relaxation_settled": true, "thickest_mixed_layer_angstrom": 0.0, "contact_atoms": 56, "contact_atoms_over_3.6_angstrom_from_the_semiconductors": 40, "structure_from_the_learned_potential": {"lattice_angstrom": [[7.738, 0.0, 0.0], [0.0, 11.608, 0.0], [1.936, 3.869, 37.755]], "species": ["Si", "Si", "Si", "Si", "Si", "Si", "Si", "Si", "Y", "Y", "Y", "Y", "Y", "Y", "Y", "Y", "P", "P", "P", "P", "P", "P", "Al", "Al", "Al", "Al", "Al", "Al", "P", "P", "P", "P", "P", "P", "Al", "Al", "Al", "Al", "Al", "Al", "P", "P", "P", "P", "P", "P", "Al", "Al", "Al", "Al", "Al", "Al", "P", "P", "P", "P", "P", "P", "Al", "Al", "Al", "Al", "Al", "Al", "P", "P", "P", "P", "P", "P", "Al", "Al", "Al", "Al", "Al", "Al", "P", "P", "P", "P", "P", "P", "Al", "Al", "Al", "Al", "Al", "Al", "P", "P", "P", "P", "P", "P", "Al", "Al", "Al", "Al", "Al", "Al", "P", "P", "P", "P", "P", "P", "Al", "Al", "Al", "Al", "Al", "Al", "P", "P", "P", "P", "P", "P", "Y", "Y", "Y", "Y", "Y", "Y", "Y", "Y", "Si", "Si", "Si", "Si", "Si", "Si", "Si", "Si", "Y", "Y", "Y", "Y", "Y", "Y", "Y", "Y", "Si", "Si", "Si", "Si", "Si", "Si", "Si", "Si", "Y", "Y", "Y", "Y", "Y", "Y", "Y", "Y"], "cartesian_positions_angstrom": [[1.932, 4.289, -14.749], [5.802, 4.289, -14.749], [1.932, 10.15, -14.484], [5.802, 10.15, -14.484], [-0.001, 8.591, -14.07], [3.868, 8.591, -14.07], [3.868, 2.847, -14.086], [-0.001, 2.847, -14.086], [-0.002, 5.766, -13.115], [3.867, 5.766, -13.115], [3.868, 11.568, -12.693], [-0.001, 11.568, -12.693], [5.803, 8.513, -11.838], [1.934, 8.513, -11.838], [1.932, 3.062, -11.866], [5.802, 3.062, -11.866], [5.8, 5.778, -11.12], [1.931, 5.778, -11.12], [3.868, 1.84, -10.319], [-0.001, 1.84, -10.319], [3.868, 9.757, -10.313], [-0.002, 9.757, -10.313], [1.935, 1.863, -8.908], [5.804, 1.863, -8.908], [5.802, 9.751, -8.898], [1.933, 9.751, -8.898], [5.812, 5.807, -8.856], [1.943, 5.807, -8.856], [5.804, 3.857, -7.567], [1.934, 3.857, -7.567], [5.805, 7.754, -7.562], [1.935, 7.755, -7.562], [1.933, 11.613, -7.479], [5.802, 11.613, -7.479], [3.868, 0.001, -6.126], [3.869, 3.876, -6.148], [3.87, 7.733, -6.144], [-0.002, 0.001, -6.126], [0.0, 3.876, -6.148], [0.001, 7.733, -6.144], [3.869, 1.935, -4.788], [3.869, 5.804, -4.788], [3.869, 9.673, -4.788], [0.0, 1.935, -4.788], [0.0, 5.804, -4.788], [0.0, 9.673, -4.788], [5.804, 9.673, -3.42], [5.804, 1.935, -3.42], [5.804, 5.804, -3.42], [1.935, 9.673, -3.42], [1.935, 1.935, -3.42], [1.935, 5.804, -3.42], [5.804, 11.608, -2.052], [5.804, 3.869, -2.052], [5.804, 7.738, -2.052], [1.935, 11.608, -2.052], [1.935, 3.869, -2.052], [1.935, 7.738, -2.052], [0.0, 7.738, -0.684], [0.0, 0.0, -0.684], [0.0, 3.869, -0.684], [3.869, 7.738, -0.684], [3.869, 0.0, -0.684], [3.869, 3.869, -0.684], [0.0, 9.673, 0.684], [0.0, 1.935, 0.684], [0.0, 5.804, 0.684], [3.869, 9.673, 0.684], [3.869, 1.935, 0.684], [3.869, 5.804, 0.684], [1.935, 5.804, 2.052], [1.935, 9.673, 2.052], [1.935, 1.935, 2.052], [5.804, 5.804, 2.052], [5.804, 9.673, 2.052], [5.804, 1.935, 2.052], [1.935, 7.738, 3.42], [1.935, 11.608, 3.42], [1.935, 3.869, 3.42], [5.804, 7.738, 3.42], [5.804, 11.608, 3.42], [5.804, 3.869, 3.42], [3.869, 3.869, 4.788], [3.869, 7.738, 4.788], [3.869, 0.0, 4.788], [7.738, 3.869, 4.788], [7.738, 7.738, 4.788], [7.738, 0.0, 4.788], [3.868, 5.795, 6.169], [3.869, 9.681, 6.172], [3.869, 1.934, 6.166], [7.738, 5.795, 6.168], [7.738, 9.681, 6.172], [7.738, 1.934, 6.166], [5.804, 1.933, 7.516], [1.934, 1.933, 7.516], [5.803, 5.808, 7.524], [1.934, 5.808, 7.524], [5.803, 9.666, 7.531], [1.934, 9.666, 7.53], [5.804, 7.734, 8.888], [1.935, 7.734, 8.888], [1.934, 3.852, 8.916], [5.803, 3.853, 8.916], [1.934, 0.017, 8.923], [5.803, 0.017, 8.923], [0.001, 7.726, 10.244], [3.87, 7.726, 10.244], [3.869, 3.851, 10.275], [-0.0, 3.851, 10.275], [3.869, 0.029, 10.284], [-0.0, 0.029, 10.284], [7.734, 9.637, 11.654], [3.865, 9.637, 11.654], [3.861, 5.829, 11.672], [7.73, 5.829, 11.672], [3.864, 1.943, 11.858], [7.733, 1.943, 11.858], [5.798, 4.295, 12.943], [1.928, 4.295, 12.943], [1.931, 11.117, 12.967], [5.801, 11.117, 12.967], [0.001, 7.787, 13.835], [3.87, 7.787, 13.836], [7.737, 1.936, 14.566], [3.868, 1.936, 14.566], [3.867, 4.886, 15.22], [7.737, 4.886, 15.22], [3.869, 10.734, 15.242], [7.738, 10.734, 15.242], [5.806, 9.191, 15.609], [1.937, 9.191, 15.609], [5.802, 3.498, 15.96], [1.932, 3.498, 15.96], [1.934, 0.575, 17.013], [1.932, 6.426, 16.852], [5.804, 0.575, 17.013], [5.802, 6.426, 16.852], [7.739, 9.369, 17.982], [7.737, 3.589, 18.118], [3.87, 9.369, 17.982], [3.868, 3.589, 18.118], [7.737, 6.537, 19.131], [7.738, 0.74, 19.224], [3.868, 6.537, 19.131], [3.869, 0.74, 19.224], [1.935, 5.077, 19.787], [1.936, 10.836, 19.733], [5.804, 5.077, 19.787], [5.805, 10.836, 19.733], [1.934, 2.226, 20.943], [1.934, 8.014, 20.818], [5.803, 2.226, 20.943], [5.803, 8.014, 20.818], [7.738, 11.007, 21.968], [7.738, 5.182, 22.06], [3.869, 11.007, 21.968], [3.869, 5.182, 22.06]]}, "structure_relaxed_in_r2scan": {"lattice_angstrom": [[7.738, 0.0, 0.0], [0.0, 11.608, 0.0], [1.936, 3.885, 37.737]], "species": ["Si", "Si", "Si", "Si", "Si", "Si", "Si", "Si", "Y", "Y", "Y", "Y", "Y", "Y", "Y", "Y", "P", "P", "P", "P", "P", "P", "Al", "Al", "Al", "Al", "Al", "Al", "P", "P", "P", "P", "P", "P", "Al", "Al", "Al", "Al", "Al", "Al", "P", "P", "P", "P", "P", "P", "Al", "Al", "Al", "Al", "Al", "Al", "P", "P", "P", "P", "P", "P", "Al", "Al", "Al", "Al", "Al", "Al", "P", "P", "P", "P", "P", "P", "Al", "Al", "Al", "Al", "Al", "Al", "P", "P", "P", "P", "P", "P", "Al", "Al", "Al", "Al", "Al", "Al", "P", "P", "P", "P", "P", "P", "Al", "Al", "Al", "Al", "Al", "Al", "P", "P", "P", "P", "P", "P", "Al", "Al", "Al", "Al", "Al", "Al", "P", "P", "P", "P", "P", "P", "Y", "Y", "Y", "Y", "Y", "Y", "Y", "Y", "Si", "Si", "Si", "Si", "Si", "Si", "Si", "Si", "Y", "Y", "Y", "Y", "Y", "Y", "Y", "Y", "Si", "Si", "Si", "Si", "Si", "Si", "Si", "Si", "Y", "Y", "Y", "Y", "Y", "Y", "Y", "Y"], "cartesian_positions_angstrom": [[1.932, 4.296, -14.754], [5.801, 4.296, -14.754], [1.932, 10.174, -14.495], [5.801, 10.174, -14.495], [-0.003, 8.605, -14.049], [3.866, 8.605, -14.049], [3.866, 2.848, -14.066], [-0.003, 2.848, -14.066], [-0.003, 5.789, -13.137], [3.866, 5.789, -13.137], [3.867, 11.567, -12.699], [-0.002, 11.567, -12.699], [5.801, 8.485, -11.848], [1.932, 8.485, -11.848], [1.932, 3.103, -11.873], [5.801, 3.103, -11.873], [5.801, 5.782, -11.136], [1.932, 5.782, -11.136], [3.867, 1.826, -10.32], [-0.002, 1.826, -10.32], [3.867, 9.762, -10.309], [-0.002, 9.762, -10.309], [1.932, 1.856, -8.915], [5.802, 1.856, -8.915], [5.802, 9.749, -8.909], [1.932, 9.749, -8.909], [5.808, 5.8, -8.857], [1.937, 5.8, -8.857], [5.803, 3.844, -7.565], [1.933, 3.844, -7.565], [5.803, 7.759, -7.565], [1.934, 7.759, -7.565], [1.933, 11.608, -7.48], [5.802, 11.608, -7.48], [3.868, -0.0, -6.141], [3.868, 3.871, -6.174], [3.868, 7.735, -6.175], [-0.001, -0.0, -6.141], [-0.001, 3.871, -6.174], [-0.001, 7.735, -6.175], [3.869, 1.935, -4.788], [3.869, 5.804, -4.788], [3.869, 9.673, -4.788], [0.0, 1.935, -4.788], [0.0, 5.804, -4.788], [0.0, 9.673, -4.788], [5.804, 9.673, -3.42], [5.804, 1.935, -3.42], [5.804, 5.804, -3.42], [1.935, 9.673, -3.42], [1.935, 1.935, -3.42], [1.935, 5.804, -3.42], [5.804, 11.608, -2.052], [5.804, 3.869, -2.052], [5.804, 7.738, -2.052], [1.935, 11.608, -2.052], [1.935, 3.869, -2.052], [1.935, 7.738, -2.052], [0.0, 7.738, -0.684], [0.0, 0.0, -0.684], [0.0, 3.869, -0.684], [3.869, 7.738, -0.684], [3.869, 0.0, -0.684], [3.869, 3.869, -0.684], [0.0, 9.673, 0.684], [0.0, 1.935, 0.684], [0.0, 5.804, 0.684], [3.869, 9.673, 0.684], [3.869, 1.935, 0.684], [3.869, 5.804, 0.684], [1.935, 5.804, 2.052], [1.935, 9.673, 2.052], [1.935, 1.935, 2.052], [5.804, 5.804, 2.052], [5.804, 9.673, 2.052], [5.804, 1.935, 2.052], [1.935, 7.738, 3.42], [1.935, 11.608, 3.42], [1.935, 3.869, 3.42], [5.804, 7.738, 3.42], [5.804, 11.608, 3.42], [5.804, 3.869, 3.42], [3.869, 3.869, 4.788], [3.869, 7.738, 4.788], [3.869, 0.0, 4.788], [7.738, 3.869, 4.788], [7.738, 7.738, 4.788], [7.738, 0.0, 4.788], [3.868, 5.797, 6.16], [3.868, 9.681, 6.161], [3.868, 1.934, 6.16], [7.738, 5.797, 6.16], [7.738, 9.681, 6.161], [7.737, 1.934, 6.16], [5.803, 1.934, 7.53], [1.933, 1.933, 7.53], [5.803, 5.81, 7.536], [1.934, 5.81, 7.536], [5.803, 9.67, 7.538], [1.934, 9.67, 7.538], [5.803, 7.74, 8.887], [1.933, 7.74, 8.887], [1.933, 3.856, 8.913], [5.802, 3.856, 8.913], [1.933, 0.014, 8.918], [5.802, 0.014, 8.918], [-0.002, 7.733, 10.255], [3.868, 7.733, 10.255], [3.867, 3.865, 10.282], [-0.002, 3.865, 10.282], [3.868, 0.015, 10.289], [-0.002, 0.015, 10.289], [7.737, 9.64, 11.656], [3.868, 9.64, 11.657], [3.867, 5.836, 11.662], [7.736, 5.836, 11.662], [3.868, 1.941, 11.842], [7.737, 1.941, 11.842], [5.802, 4.289, 12.956], [1.932, 4.289, 12.956], [1.933, 11.133, 12.996], [5.802, 11.133, 12.996], [-0.003, 7.757, 13.88], [3.866, 7.757, 13.88], [7.736, 1.93, 14.572], [3.867, 1.93, 14.572], [3.868, 4.873, 15.198], [7.737, 4.873, 15.198], [3.867, 10.752, 15.255], [7.737, 10.752, 15.255], [5.801, 9.181, 15.625], [1.932, 9.181, 15.625], [5.802, 3.467, 15.98], [1.932, 3.467, 15.98], [1.933, 0.571, 17.023], [1.933, 6.417, 16.836], [5.802, 0.571, 17.023], [5.802, 6.417, 16.836], [7.737, 9.355, 17.972], [7.736, 3.582, 18.13], [3.867, 9.355, 17.972], [3.867, 3.582, 18.13], [7.737, 6.541, 19.118], [7.737, 0.776, 19.229], [3.868, 6.541, 19.118], [3.868, 0.776, 19.229], [1.932, 5.073, 19.795], [1.933, 10.814, 19.73], [5.802, 5.073, 19.795], [5.802, 10.814, 19.73], [1.933, 2.248, 20.951], [1.933, 8.023, 20.802], [5.802, 2.248, 20.951], [5.802, 8.023, 20.802], [7.737, 11.01, 21.958], [7.736, 5.195, 22.071], [3.868, 11.01, 21.958], [3.867, 5.195, 22.071]]}}, {"contact_face": "(001)", "contact_strains_percent": [4.0, -4.6], "area_angstrom2": 44.9, "formula": "Al24P27Si10Y16", "electron_barrier_eV": 0.18, "hole_barrier_eV": 2.08, "interface_energy_J_per_m2": 0.09, "k_mesh": [6, 4, 1], "largest_force_eV_per_angstrom": 0.107, "relaxation_settled": true, "thickest_mixed_layer_angstrom": 1.1, "contact_atoms": 26, "contact_atoms_over_3.6_angstrom_from_the_semiconductors": 14, "structure_from_the_learned_potential": {"lattice_angstrom": [[3.869, 3.869, 0.0], [-7.738, 3.869, 0.0], [-2.162, -1.5, 36.595]], "species": ["Si", "Y", "Y", "Si", "Y", "P", "Y", "P", "Y", "P", "Al", "Al", "Al", "P", "P", "P", "Al", "Al", "Al", "P", "P", "P", "Al", "Al", "Al", "P", "P", "P", "Al", "Al", "Al", "P", "P", "P", "Al", "Al", "Al", "P", "P", "P", "Al", "Al", "Al", "P", "P", "P", "Al", "Al", "Al", "P", "P", "P", "Al", "Al", "Al", "P", "Y", "Y", "P", "P", "Y", "Y", "Si", "Si", "Y", "Y", "Y", "Si", "Si", "Y", "Y", "Si", "Si", "Y", "Y", "Si", "Si"], "cartesian_positions_angstrom": [[-4.738, 4.695, -14.051], [-1.951, 5.746, -13.882], [1.925, 3.674, -13.533], [-0.852, 2.935, -13.768], [3.707, 4.107, -10.106], [-2.222, 6.057, -11.14], [-4.133, 4.094, -11.364], [1.698, 2.165, -10.866], [-0.421, 3.964, -10.742], [-2.174, 1.877, -11.249], [-2.323, 5.75, -8.78], [2.523, 1.884, -8.65], [-2.746, 1.942, -8.884], [1.977, 3.938, -7.571], [-5.856, 3.842, -7.5], [-1.915, 3.77, -7.6], [-3.856, 3.858, -6.169], [-0.027, 0.023, -6.107], [0.018, 3.852, -6.174], [-3.869, 5.804, -4.788], [0.0, 1.935, -4.788], [0.0, 5.804, -4.788], [-1.935, 1.935, -3.42], [-1.935, 5.804, -3.42], [-5.804, 5.804, -3.42], [-1.935, 3.869, -2.052], [-5.804, 3.869, -2.052], [1.935, 3.869, -2.052], [0.0, 0.0, -0.684], [0.0, 3.869, -0.684], [-3.869, 3.869, -0.684], [0.0, 1.935, 0.684], [0.0, 5.804, 0.684], [-3.869, 5.804, 0.684], [-1.935, 5.804, 2.052], [1.935, 1.935, 2.052], [-1.935, 1.935, 2.052], [-5.804, 3.869, 3.42], [1.935, 3.869, 3.42], [-1.935, 3.869, 3.42], [0.0, 3.869, 4.788], [-3.869, 3.869, 4.788], [0.0, 0.0, 4.788], [-0.016, 5.797, 6.156], [-3.812, 5.808, 6.192], [-0.052, 1.936, 6.167], [1.925, 1.959, 7.441], [-1.999, 1.98, 7.542], [-1.865, 5.777, 7.606], [-5.678, 3.937, 8.848], [1.846, 3.874, 8.854], [-1.928, 3.809, 9.097], [-3.838, 7.487, 9.952], [-3.884, 4.867, 10.114], [0.108, 3.444, 10.39], [0.154, 1.349, 11.808], [-2.349, 2.707, 12.039], [-2.048, 6.634, 12.416], [-4.038, 4.726, 12.464], [-0.193, 4.48, 12.512], [2.35, 3.286, 13.051], [-0.241, 2.353, 14.895], [0.896, 5.313, 14.929], [-3.035, 7.144, 15.085], [-4.045, 4.31, 15.139], [2.468, 3.573, 16.897], [-1.308, 5.506, 16.945], [-6.31, 4.68, 16.942], [-2.338, 2.746, 16.949], [-4.064, 4.309, 18.874], [-0.198, 2.386, 18.876], [-3.044, 7.1, 18.86], [0.881, 5.178, 18.882], [2.447, 3.566, 20.813], [-1.311, 5.466, 20.794], [-6.305, 4.662, 20.791], [-2.352, 2.724, 20.846]]}, "structure_relaxed_in_r2scan": {"lattice_angstrom": [[3.869, 3.869, 0.0], [-7.738, 3.869, 0.0], [-2.234, -1.572, 36.638]], "species": ["Si", "Y", "Y", "Si", "Y", "P", "Y", "P", "Y", "P", "Al", "Al", "Al", "P", "P", "P", "Al", "Al", "Al", "P", "P", "P", "Al", "Al", "Al", "P", "P", "P", "Al", "Al", "Al", "P", "P", "P", "Al", "Al", "Al", "P", "P", "P", "Al", "Al", "Al", "P", "P", "P", "Al", "Al", "Al", "P", "P", "P", "Al", "Al", "Al", "P", "Y", "Y", "P", "P", "Y", "Y", "Si", "Si", "Y", "Y", "Y", "Si", "Si", "Y", "Y", "Si", "Si", "Y", "Y", "Si", "Si"], "cartesian_positions_angstrom": [[-4.688, 4.817, -14.03], [-1.892, 5.864, -13.931], [2.031, 3.8, -13.56], [-0.77, 3.023, -13.824], [3.794, 4.091, -10.025], [-2.128, 6.112, -11.154], [-4.041, 4.184, -11.397], [1.743, 2.172, -10.874], [-0.353, 3.952, -10.961], [-2.1, 1.873, -11.131], [-1.907, 5.743, -8.803], [2.594, 1.865, -8.659], [-2.846, 1.887, -8.824], [1.951, 3.89, -7.545], [-5.881, 3.846, -7.494], [-1.984, 3.746, -7.563], [-3.882, 3.863, -6.158], [-0.061, 0.027, -6.115], [-0.02, 3.837, -6.198], [-3.869, 5.804, -4.788], [0.0, 1.935, -4.788], [0.0, 5.804, -4.788], [-1.935, 1.935, -3.42], [-1.935, 5.804, -3.42], [-5.804, 5.804, -3.42], [-1.935, 3.869, -2.052], [-5.804, 3.869, -2.052], [1.935, 3.869, -2.052], [0.0, 0.0, -0.684], [0.0, 3.869, -0.684], [-3.869, 3.869, -0.684], [0.0, 1.935, 0.684], [0.0, 5.804, 0.684], [-3.869, 5.804, 0.684], [-1.935, 5.804, 2.052], [1.935, 1.935, 2.052], [-1.935, 1.935, 2.052], [-5.804, 3.869, 3.42], [1.935, 3.869, 3.42], [-1.935, 3.869, 3.42], [0.0, 3.869, 4.788], [-3.869, 3.869, 4.788], [0.0, 0.0, 4.788], [-0.013, 5.796, 6.141], [-3.806, 5.802, 6.179], [-0.055, 1.933, 6.158], [1.928, 1.932, 7.432], [-2.005, 1.965, 7.546], [-1.86, 5.759, 7.606], [-5.673, 3.912, 8.828], [1.855, 3.846, 8.821], [-1.92, 3.801, 9.065], [-3.837, 7.469, 9.934], [-3.876, 4.844, 10.113], [0.107, 3.415, 10.34], [0.148, 1.355, 11.724], [-2.305, 2.759, 12.111], [-2.006, 6.673, 12.487], [-4.008, 4.788, 12.457], [-0.158, 4.525, 12.409], [2.349, 3.291, 13.049], [-0.225, 2.428, 14.943], [0.924, 5.377, 14.924], [-3.053, 7.22, 15.065], [-4.049, 4.372, 15.154], [2.474, 3.631, 16.9], [-1.304, 5.562, 16.928], [-6.305, 4.734, 16.956], [-2.338, 2.801, 16.944], [-4.074, 4.345, 18.892], [-0.207, 2.43, 18.893], [-3.045, 7.115, 18.863], [0.843, 5.175, 18.891], [2.447, 3.595, 20.825], [-1.316, 5.488, 20.807], [-6.305, 4.677, 20.81], [-2.357, 2.744, 20.881]]}}, {"contact_face": "(110)", "contact_strains_percent": [6.9, -4.0], "area_angstrom2": 89.8, "formula": "Al48P55Si24Y31", "electron_barrier_eV": 0.42, "hole_barrier_eV": 1.84, "interface_energy_J_per_m2": 0.09, "rough_electron_barriers_at_the_semiconductors_upper_and_lower_faces_from_the_field_in_its_middle_eV": [0.58, 0.25], "k_mesh": [6, 2, 1], "largest_force_eV_per_angstrom": 0.045, "relaxation_settled": true, "thickest_mixed_layer_angstrom": 2.8, "contact_atoms": 55, "contact_atoms_over_3.6_angstrom_from_the_semiconductors": 32, "structure_from_the_learned_potential": {"lattice_angstrom": [[3.869, 3.869, 0.0], [-11.608, 11.608, 0.0], [2.788, -3.862, 37.235]], "species": ["Si", "Si", "Si", "Si", "Si", "Si", "Si", "Si", "Y", "Y", "Y", "Y", "Y", "P", "Y", "Y", "P", "P", "P", "P", "P", "P", "Al", "Al", "Al", "Al", "Al", "Al", "P", "P", "P", "P", "P", "P", "Al", "Al", "Al", "Al", "Al", "Al", "P", "P", "P", "P", "P", "P", "Al", "Al", "Al", "Al", "Al", "Al", "P", "P", "P", "P", "P", "P", "Al", "Al", "Al", "Al", "Al", "Al", "P", "P", "P", "P", "P", "P", "Al", "Al", "Al", "Al", "Al", "Al", "P", "P", "P", "P", "P", "P", "Al", "Al", "Al", "Al", "Al", "Al", "P", "P", "P", "P", "P", "P", "Al", "Al", "Al", "Al", "Al", "Al", "P", "P", "P", "P", "P", "P", "Al", "Al", "Al", "Al", "Al", "Y", "P", "P", "P", "P", "P", "P", "Y", "Y", "Y", "Y", "Y", "Al", "Y", "Y", "Si", "Si", "Si", "Si", "Si", "Si", "Si", "Si", "Y", "Y", "Y", "Y", "Y", "Y", "Y", "Y", "Si", "Si", "Si", "Si", "Si", "Si", "Si", "Si", "Y", "Y", "Y", "Y", "Y", "Y", "Y", "Y"], "cartesian_positions_angstrom": [[0.916, 6.709, -14.541], [-4.948, 12.572, -14.103], [-1.988, 9.586, -14.091], [3.792, 3.896, -14.124], [1.337, 4.381, -13.87], [-1.46, 7.15, -13.837], [-4.472, 10.156, -13.601], [-7.339, 13.052, -13.618], [-3.217, 5.044, -12.71], [-0.735, 2.628, -12.734], [-9.576, 11.434, -11.99], [-6.056, 7.813, -11.95], [-5.831, 11.614, -11.42], [-0.864, 5.107, -10.946], [2.06, 3.795, -11.165], [-2.094, 7.806, -11.145], [0.864, 6.48, -10.913], [-7.751, 9.672, -10.442], [-3.983, 9.729, -10.337], [-7.639, 13.493, -10.338], [0.361, 1.676, -10.332], [-4.235, 6.045, -10.321], [-2.226, 5.56, -9.001], [-1.639, 2.148, -8.986], [-5.866, 9.642, -8.862], [-9.628, 9.717, -8.862], [-9.45, 13.427, -8.784], [-2.168, 9.788, -8.779], [-1.939, 7.662, -7.679], [1.941, 3.937, -7.669], [-5.805, 11.613, -7.542], [-5.844, 7.786, -7.425], [-9.633, 11.566, -7.42], [-1.93, 3.862, -7.434], [-3.912, 11.614, -6.107], [-7.696, 11.603, -6.106], [-3.927, 3.845, -6.162], [-3.833, 7.729, -6.165], [-0.034, 0.01, -6.161], [0.059, 3.892, -6.157], [-7.738, 9.673, -4.788], [-7.738, 13.542, -4.788], [-3.869, 5.804, -4.788], [-3.869, 9.673, -4.788], [0.0, 1.935, -4.788], [0.0, 5.804, -4.788], [-1.935, 9.673, -3.42], [-5.804, 9.673, -3.42], [1.935, 5.804, -3.42], [-1.935, 5.804, -3.42], [-5.804, 13.542, -3.42], [-9.673, 13.542, -3.42], [-5.804, 7.738, -2.052], [-5.804, 11.608, -2.052], [-1.935, 3.869, -2.052], [-1.935, 7.738, -2.052], [-9.673, 11.608, -2.052], [1.935, 3.869, -2.052], [-3.869, 3.869, -0.684], [-3.869, 7.738, -0.684], [0.0, 0.0, -0.684], [0.0, 3.869, -0.684], [-7.738, 7.738, -0.684], [-7.738, 11.608, -0.684], [-3.869, 5.804, 0.684], [-3.869, 9.673, 0.684], [0.0, 1.935, 0.684], [0.0, 5.804, 0.684], [-7.738, 9.673, 0.684], [-7.738, 13.542, 0.684], [1.935, 5.804, 2.052], [-1.935, 5.804, 2.052], [-5.804, 13.542, 2.052], [1.935, 1.935, 2.052], [-5.804, 5.804, 2.052], [-5.804, 9.673, 2.052], [-1.935, 3.869, 3.42], [-1.935, 7.738, 3.42], [-9.673, 11.608, 3.42], [1.935, 3.869, 3.42], [-5.804, 7.738, 3.42], [-5.804, 11.608, 3.42], [0.0, 0.0, 4.788], [0.0, 3.869, 4.788], [-7.738, 7.738, 4.788], [-7.738, 11.608, 4.788], [-3.869, 3.869, 4.788], [-3.869, 7.738, 4.788], [-0.03, 1.932, 6.181], [0.016, 5.8, 6.222], [-7.771, 9.686, 6.139], [-7.748, 13.532, 6.163], [-3.832, 5.798, 6.169], [-3.857, 9.679, 6.132], [-5.814, 9.668, 7.426], [-5.784, 5.833, 7.478], [-9.691, 13.512, 7.505], [-9.688, 9.698, 7.514], [-1.926, 5.724, 7.604], [-1.921, 1.989, 7.636], [-5.752, 11.583, 8.796], [-1.984, 7.774, 8.832], [1.944, 3.8, 8.865], [-5.827, 7.798, 8.839], [-9.661, 11.599, 8.98], [-1.878, 3.875, 9.152], [-7.6, 11.445, 10.172], [-7.814, 15.186, 10.243], [-3.999, 4.051, 10.243], [-3.884, 7.956, 10.184], [-7.751, 7.759, 10.212], [0.346, 3.852, 11.052], [-4.197, 6.06, 11.519], [-7.56, 13.279, 11.739], [-7.687, 9.617, 11.706], [-3.901, 9.812, 11.836], [-0.64, 1.239, 12.005], [-0.415, 6.454, 12.125], [-9.516, 11.492, 12.604], [-5.755, 7.91, 12.841], [-2.54, 4.823, 13.133], [-5.558, 11.622, 13.397], [-2.142, 8.366, 13.68], [0.192, 2.431, 13.902], [-8.369, 14.554, 14.148], [0.769, 5.461, 14.339], [-4.129, 6.586, 15.1], [-7.136, 9.383, 15.039], [-9.988, 12.386, 15.272], [-1.349, 3.724, 15.477], [-9.559, 9.911, 15.49], [-6.616, 6.961, 15.545], [-3.832, 4.164, 15.776], [-0.842, 1.282, 16.041], [-4.681, 8.98, 16.73], [-7.504, 11.831, 16.724], [1.143, 3.205, 17.074], [-1.853, 6.165, 16.933], [-7.961, 8.517, 17.817], [-10.828, 11.449, 17.962], [-2.365, 2.828, 18.072], [-5.173, 5.703, 17.935], [-5.967, 10.477, 19.0], [-8.72, 13.316, 18.97], [-0.385, 4.765, 19.194], [-3.208, 7.674, 19.123], [-5.625, 8.082, 19.64], [-8.384, 10.925, 19.531], [-0.02, 2.379, 19.706], [-2.826, 5.248, 19.74], [-3.655, 10.065, 20.824], [-6.403, 12.878, 20.672], [2.094, 4.237, 20.688], [-0.822, 7.183, 20.877], [-6.944, 9.619, 21.873], [-9.881, 12.504, 21.588], [-1.25, 3.838, 21.969], [-4.141, 6.755, 21.989]]}, "structure_relaxed_in_r2scan": {"lattice_angstrom": [[3.869, 3.869, 0.0], [-11.608, 11.608, 0.0], [2.793, -3.832, 37.261]], "species": ["Si", "Si", "Si", "Si", "Si", "Si", "Si", "Si", "Y", "Y", "Y", "Y", "Y", "P", "Y", "Y", "P", "P", "P", "P", "P", "P", "Al", "Al", "Al", "Al", "Al", "Al", "P", "P", "P", "P", "P", "P", "Al", "Al", "Al", "Al", "Al", "Al", "P", "P", "P", "P", "P", "P", "Al", "Al", "Al", "Al", "Al", "Al", "P", "P", "P", "P", "P", "P", "Al", "Al", "Al", "Al", "Al", "Al", "P", "P", "P", "P", "P", "P", "Al", "Al", "Al", "Al", "Al", "Al", "P", "P", "P", "P", "P", "P", "Al", "Al", "Al", "Al", "Al", "Al", "P", "P", "P", "P", "P", "P", "Al", "Al", "Al", "Al", "Al", "Al", "P", "P", "P", "P", "P", "P", "Al", "Al", "Al", "Al", "Al", "Y", "P", "P", "P", "P", "P", "P", "Y", "Y", "Y", "Y", "Y", "Al", "Y", "Y", "Si", "Si", "Si", "Si", "Si", "Si", "Si", "Si", "Y", "Y", "Y", "Y", "Y", "Y", "Y", "Y", "Si", "Si", "Si", "Si", "Si", "Si", "Si", "Si", "Y", "Y", "Y", "Y", "Y", "Y", "Y", "Y"], "cartesian_positions_angstrom": [[0.932, 6.696, -14.549], [-4.915, 12.522, -14.073], [-1.993, 9.539, -14.09], [3.785, 3.878, -14.109], [1.328, 4.349, -13.852], [-1.474, 7.121, -13.823], [-4.476, 10.091, -13.601], [-7.31, 13.053, -13.614], [-3.244, 5.04, -12.717], [-0.732, 2.584, -12.732], [-9.61, 11.472, -11.991], [-6.113, 7.791, -12.025], [-5.832, 11.616, -11.452], [-0.898, 5.093, -10.921], [2.006, 3.81, -11.11], [-2.063, 7.797, -11.118], [0.844, 6.479, -10.887], [-7.752, 9.681, -10.418], [-3.968, 9.752, -10.34], [-7.639, 13.498, -10.345], [0.362, 1.655, -10.298], [-4.251, 6.089, -10.309], [-2.268, 5.575, -8.991], [-1.628, 2.146, -8.979], [-5.854, 9.65, -8.884], [-9.635, 9.712, -8.873], [-9.444, 13.404, -8.793], [-2.17, 9.826, -8.788], [-1.95, 7.678, -7.686], [1.949, 3.928, -7.672], [-5.804, 11.612, -7.54], [-5.843, 7.809, -7.419], [-9.627, 11.553, -7.416], [-1.936, 3.869, -7.432], [-3.915, 11.615, -6.12], [-7.689, 11.602, -6.117], [-3.934, 3.845, -6.177], [-3.833, 7.73, -6.18], [-0.032, 0.009, -6.177], [0.06, 3.893, -6.173], [-7.738, 9.673, -4.788], [-7.738, 13.542, -4.788], [-3.869, 5.804, -4.788], [-3.869, 9.673, -4.788], [0.0, 1.935, -4.788], [0.0, 5.804, -4.788], [-1.935, 9.673, -3.42], [-5.804, 9.673, -3.42], [1.935, 5.804, -3.42], [-1.935, 5.804, -3.42], [-5.804, 13.542, -3.42], [-9.673, 13.542, -3.42], [-5.804, 7.738, -2.052], [-5.804, 11.608, -2.052], [-1.935, 3.869, -2.052], [-1.935, 7.738, -2.052], [-9.673, 11.608, -2.052], [1.935, 3.869, -2.052], [-3.869, 3.869, -0.684], [-3.869, 7.738, -0.684], [0.0, 0.0, -0.684], [0.0, 3.869, -0.684], [-7.738, 7.738, -0.684], [-7.738, 11.608, -0.684], [-3.869, 5.804, 0.684], [-3.869, 9.673, 0.684], [0.0, 1.935, 0.684], [0.0, 5.804, 0.684], [-7.738, 9.673, 0.684], [-7.738, 13.542, 0.684], [1.935, 5.804, 2.052], [-1.935, 5.804, 2.052], [-5.804, 13.542, 2.052], [1.935, 1.935, 2.052], [-5.804, 5.804, 2.052], [-5.804, 9.673, 2.052], [-1.935, 3.869, 3.42], [-1.935, 7.738, 3.42], [-9.673, 11.608, 3.42], [1.935, 3.869, 3.42], [-5.804, 7.738, 3.42], [-5.804, 11.608, 3.42], [0.0, 0.0, 4.788], [0.0, 3.869, 4.788], [-7.738, 7.738, 4.788], [-7.738, 11.608, 4.788], [-3.869, 3.869, 4.788], [-3.869, 7.738, 4.788], [-0.037, 1.93, 6.168], [0.003, 5.801, 6.203], [-7.781, 9.684, 6.131], [-7.752, 13.532, 6.159], [-3.845, 5.795, 6.155], [-3.862, 9.677, 6.124], [-5.823, 9.658, 7.428], [-5.793, 5.828, 7.489], [-9.704, 13.499, 7.513], [-9.693, 9.697, 7.531], [-1.942, 5.722, 7.598], [-1.935, 1.988, 7.629], [-5.747, 11.571, 8.789], [-2.009, 7.76, 8.819], [1.931, 3.804, 8.838], [-5.827, 7.791, 8.83], [-9.659, 11.594, 8.99], [-1.893, 3.873, 9.121], [-7.585, 11.438, 10.182], [-7.838, 15.184, 10.222], [-4.011, 4.03, 10.209], [-3.895, 7.943, 10.204], [-7.753, 7.743, 10.215], [0.329, 3.83, 11.045], [-4.323, 6.016, 11.448], [-7.58, 13.3, 11.694], [-7.705, 9.59, 11.689], [-3.921, 9.813, 11.818], [-0.664, 1.238, 11.992], [-0.442, 6.452, 12.072], [-9.541, 11.537, 12.517], [-5.718, 7.936, 12.872], [-2.598, 4.985, 13.141], [-5.539, 11.691, 13.416], [-2.119, 8.454, 13.768], [0.232, 2.453, 13.892], [-8.333, 14.582, 14.114], [0.834, 5.497, 14.262], [-4.104, 6.66, 15.094], [-7.127, 9.406, 15.027], [-9.935, 12.44, 15.251], [-1.291, 3.773, 15.444], [-9.539, 9.966, 15.454], [-6.605, 6.978, 15.55], [-3.781, 4.132, 15.773], [-0.81, 1.267, 16.01], [-4.671, 8.999, 16.741], [-7.479, 11.865, 16.718], [1.179, 3.201, 17.096], [-1.821, 6.176, 16.935], [-7.936, 8.528, 17.826], [-10.785, 11.47, 17.938], [-2.36, 2.843, 18.042], [-5.144, 5.706, 17.919], [-5.928, 10.485, 19.023], [-8.634, 13.33, 18.944], [-0.358, 4.799, 19.182], [-3.187, 7.686, 19.139], [-5.607, 8.079, 19.654], [-8.374, 10.92, 19.55], [-0.071, 2.376, 19.732], [-2.842, 5.254, 19.756], [-3.646, 10.08, 20.851], [-6.385, 12.882, 20.713], [2.093, 4.215, 20.727], [-0.817, 7.183, 20.898], [-6.943, 9.622, 21.892], [-9.874, 12.51, 21.582], [-1.265, 3.843, 21.953], [-4.131, 6.769, 22.034]]}}], "notes_on_the_results": {"notes": ["in cells 1, 2 and 3 the two interfaces together are rich in the semiconductor's anions, as the search could choose among a face's endings and add atoms; a real contact with fewer to draw on could have another barrier", "in 1 of its 3 cells the two crystals have mixed, so the interface isn't abrupt: the barrier there is that of the mixed layer found, and not of the contact's own crystal and face, and the interface energy includes the heat of that reaction, as far as this thin cell and short search let it go", "the search could add or remove atoms at the chemical potentials given, as if from a reservoir, and the interface energy includes what that gained; had the two crystals been their only source, with pure elements left over, the same cells would give 1.21 J/m², or less if those elements reacted in turn"]}, "run_times": ["structure search with the learned potential PET-MAD, 9 runs (77 to 171 atoms): 423 to 706 s each on 16 vCPUs (AMD EPYC, Intel Xeon).", "r²SCAN relaxation in our DFT code, 3 runs (77 to 158 atoms): 211 to 420 s each on 16 vCPUs (AMD EPYC, Intel Xeon).", "r²SCAN single point in our DFT code (158 atoms): 444 s on 16 vCPUs (Intel Xeon).", "r²SCAN single point in our DFT code, 2 runs (77 to 158 atoms): 136 to 327 s each on 16 vCPUs (Intel Xeon)."]}